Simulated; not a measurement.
{"formula": "LiYSc4S8", "space_group": "R3m", "property": "refractive index and optical absorption", "method": {"name": "r²SCAN by independent particles, moved to HSE06's gap, without excitons, local fields, phonons or spin–orbit coupling", "program": "dft", "known_error": "In our tests on 54 crystals with direct gaps over 1.2 eV, it missed the refractive index measured below the gap by 3% on average, while Abbe numbers were about a quarter too high, and absorption near the edge was often only half the measured."}, "notes": ["The onsets share the error of HSE06's gap. In our tests on 150 semiconductors to which it gave 1 to 4 eV, HSE06 missed the measured gap by 0.3 eV on average, and was up to about 1 eV too narrow in ionic ones.", "The remaining notes are on the crystal's structure and ground state.", "The gap in r²SCAN is typically 20 to 30% too narrow, by our tests."], "structure": {"cell": {"a": 7.579, "c": 18.996}, "sites": [["Li", "3a", 0, 0, 0], ["Y", "3a", 0, 0, 0.3713], ["Sc", "3a", 0, 0, 0.7476], ["Sc", "9b", 0.1591, 0.8409, 0.2099], ["S", "3a", 0, 0, 0.1332], ["S", "3a", 0, 0, 0.6162], ["S", "9b", 0.1607, 0.8393, 0.4641], ["S", "9b", 0.173, 0.827, 0.951]], "relaxed_in": "r²SCAN", "starting_structure": "a calculated one from the Alexandria database"}, "values": {"refractive_index_at_long_wavelengths": 2.38, "electronic_permittivity": 5.67, "refractive_index_at_589_nm": 2.54, "refractive_index_at_589_nm_by_polarisation": {"across c": 2.55, "along c": 2.52}, "birefringence_at_long_wavelengths": 0.013, "birefringence_at_589_nm": 0.022, "abbe_number": 11, "onset_of_direct_absorption_at_1_per_μm_eV": 3.3, "onset_above_band_gap_eV": 0.49, "onset_of_direct_absorption_at_10_per_μm_eV": 3.51, "direct_absorption_at_589_nm_per_μm": 0, "efficiency_of_an_ideal_solar_cell_0.5_μm_thick_by_direct_absorption_percent": 2.7}, "ground_state": {"method": "r²SCAN", "program": "dft", "energy_above_hull_meV_per_atom": 65, "magnetic_order": "none"}, "notes_on_the_results": {"notes": ["Every transition is moved up by 0.67 eV, which makes the least direct gap 2.81 eV, as in HSE06. That is also its band gap.", "The transition across r²SCAN's least direct gap, at Γ, is weak: its Kane energy 2|p|²/m is 0.02 eV, as a mean over polarisations (0.01 across c and 0.03 along c). Several states lie at each end, and the Kane energy is summed over those at one end. The first transition at that point whose mean Kane energy is 1 eV or more lies 0.66 eV higher.", "Direct absorption that is under 1 per μm, but can still matter in a thick piece, begins at the least direct gap of 2.81 eV.", "The polarisations' onsets lie close together: their spread, from where one reaches 1 per μm to where all do, is 0.02 eV.", "Up to 10 eV, the mean ε₂, smoothed by 0.1 eV, has peaks of 7.4 at 4.0 eV and 8.0 at 6.4 eV.", "Sunlight (AM1.5G) offers 3.0 mA/cm² above the band gap of 2.81 eV, of which a film 500 nm thick on a mirror, with no reflection at its front, absorbs 1.2. With only the radiative loss of a perfect absorber with that gap, a film's efficiency would be 2.7%."]}, "run_times": {"this_property": ["HSE06 single point with band energies (14 atoms, 3×3×3 k-mesh, bands at 3 k-points): 28 s on 16 vCPUs (Intel Xeon).", "r²SCAN single point with independent-particle optics (14 atoms, 4×4×4 k-mesh, 137 bands, k·p interpolation between the k-points): 96 s on 4 vCPUs (Intel Xeon).", "r²SCAN single point with independent-particle optics (14 atoms, 4×4×4 k-mesh, 1 k-point for the optics, 49 empty bands): 42 s on 4 vCPUs (Intel Xeon).", "Together these used 17 vCPU-minutes."]}}